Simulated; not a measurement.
{"formula": "Ac2CuRuO6", "space_group": "I4/m", "property": "band gap", "method": {"name": "HSE06, without phonons or spin–orbit coupling", "program": "dft", "known_error": "In our tests on 44 magnetic insulators of 3d metals, HSE06 missed the measured gap, mostly an edge of absorption, by 0.7 eV on average, and was usually too wide."}, "notes": ["The least direct gap is taken within one spin.", "HSE06 with spin–orbit coupling isn't set up here for magnets.", "Spin–orbit coupling, which is left out, may change this gap.", "Coordinates of k are in the reciprocal axes of the conventional cell.", "The remaining notes are on the crystal's structure and ground state.", "Without a U, r²SCAN can turn an insulating oxide or halide with moments into a metal.", "The magnetic orders were compared without spin–orbit coupling, which is strong on Ru, and can change which is lowest.", "r²SCAN can give a metal moments that are too large, or that the real one lacks, and can choose the wrong order."], "caution": "Some of these results are doubtful; see the notes after them.", "structure": {"cell": {"a": 5.589, "c": 8.277}, "sites": [["Cu", "2a", 0, 0, 0], ["Ac", "4d", 0, 0.5, 0.25], ["Ru", "2b", 0, 0, 0.5], ["O", "4e", 0, 0, 0.2644], ["O", "8h", 0.199, 0.3041, 0]], "relaxed_in": "r²SCAN", "starting_structure": "a calculated one from the Open Quantum Materials Database"}, "values": {"band_gap_eV": 1.39, "gap_type": "indirect", "valence_top_at": "zone-boundary point k = (0.5, 0.5, 0.5)", "conduction_bottom_at": "zone-boundary point k = (0.5, 0.5, 0)", "least_direct_gap_eV": 1.51, "least_direct_gap_at": "zone-boundary point k = (0.5, 0.5, 0)", "band_gap_with_spin_orbit_eV": null}, "ground_state": {"method": "r²SCAN", "program": "dft", "energy_above_hull_meV_per_atom": 0, "band_gap_eV": 0.0, "band_gap_with_spin_orbit_eV": 0.0, "magnetic_order": "ferromagnetic", "kind_of_order_is_decided_in_this_method": false}, "notes_on_the_results": {"notes": ["Both edges belong to the minority spin.", "HSE06 can hold up moments and open a false gap in a compound of a 4d or 5d metal that is really a metal, as many ruthenates and molybdates are.", "The structure was relaxed as a metal's, since r²SCAN leaves it no gap.", "The remaining notes are on the crystal's structure and ground state.", "The magnetic order is undecided, since the lowest states are too close to rank with confidence.", "The Cu and Ru ions lie on a symmetry axis and, by a rough count from the net moment, may have their d level partly filled, and no run started from a Jahn–Teller distortion that alternates from ion to ion. So r²SCAN could have missed a gap that needs such a distortion, or an order of the orbitals or charges."]}, "run_times": {"this_property": ["HSE06 single point with band energies (10 atoms, 5×5×5 k-mesh, bands at 11 k-points, spin-polarised): 38 s on 32 vCPUs (Intel Xeon)."]}}